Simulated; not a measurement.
{"formula": "WSe2", "space_group": "P6_3/mmc", "property": "a dopant's or impurity's charge states, levels and formation energy", "of": {"defect": "Cd on W's site"}, "series": ["Guests on W's site in WSe2 (P6_3/mmc)", "Cd on W's site in different crystals"], "results": {"r²SCAN+rVV10": {"method": {"name": "r²SCAN+rVV10 supercell at one k-point, searched from several starting structures in PBEsol, corrected for its size, and set against HSE06's band edges, with the energies of the states that are stable or nearly so from a larger supercell of 114 atoms at four k-points", "program": "VASP 6.6.1 for the supercells and the alignment of the band edges, and our DFT code for the host's permittivities, gap in HSE06 and competing phases, with our own scripts for the search, the relaxations and the size correction", "known_error": "As it's run here, against 16 measured levels of s and p elements on a site (12 in Si or Ge), this method was 0.09 eV off on average, or 7% of the gap (34% at worst), where guessing mid-gap is 31% off. That passed our mark. It gave no value for 2 more. The tests of the method as it's run here weren't blind: the calculation, and our rules for which values count, were refined after results on those cases had been seen, though nothing was fitted to them. Formation energies were checked only for 8 interstitial 3d metals in Si, and were 0.43 eV (16%) from measured ones on average, and mostly too low.", "formation_energies": "They are VASP's, all lowered by 0.04 eV, which is our DFT code's difference from it on single points at a charge of −1, each with its own elements. That is because VASP's PAW files here are lighter."}, "values": {"host_band_gap_in_HSE06_eV": 1.5, "stable_charges": [1, 0, -1, -2], "further_charges_may_be_stable": true, "transition_levels": [{"charges": "+1/0", "above_valence_band_eV": 0.2, "below_conduction_band_eV": 1.31}, {"charges": "0/-1", "above_valence_band_eV": 0.44, "below_conduction_band_eV": 1.07}, {"charges": "-1/-2", "above_valence_band_eV": 1.07, "below_conduction_band_eV": 0.44}], "formation_energy_with_fermi_level_at_valence_band_top_eV": {"+2": 4.42, "+1": 3.94, "0": 4.13, "-1": 4.57, "-2": 5.64}, "formation_energy_with_fermi_level_in_mid_gap_eV": 3.82, "growth_for_these_energies": {"favours_the_defect": "most", "chemical_potentials_from_elements_at_0_K_eV": {"Cd": -1.45, "W": -1.83}, "in_equilibrium_with": ["elemental Se", "solid CdSe from the Materials Project"]}, "unpaired_electrons": {"+1": 1, "0": 0, "-1": 1, "-2": null}, "capture_of_a_carrier": {"charge_before": -2, "captures": "hole", "zero_phonon_line_eV": 1.07, "relaxation_energy_eV": 0.05, "mean_phonon_energy_meV": null, "huang_rhys_factor": null, "classical_barrier_to_nonradiative_capture_eV": null, "emission_peak_if_radiative_eV": 1.02, "emission_width_at_300_K_eV": 0.12}}, "bader_charges": {"method": "Bader's partition of r²SCAN+rVV10's density in our DFT code, on VASP's structures and spins, in units of e. They are usually much smaller than formal charges.", "by_the_cell's_charge": {"+1": {"guest": 0.76, "atom_that_it_replaces": 1.18, "nearest_neighbours": [{"element": "W", "count": 2, "mean_charge": 1.26, "in_the_perfect_crystal": 1.17}, {"element": "Se", "count": 6, "mean_charge": -0.54, "in_the_perfect_crystal": -0.59}]}, "0": {"guest": 0.77, "atom_that_it_replaces": 1.18, "nearest_neighbours": [{"element": "W", "count": 2, "mean_charge": 1.24, "in_the_perfect_crystal": 1.17}, {"element": "Se", "count": 6, "mean_charge": -0.6, "in_the_perfect_crystal": -0.59}]}, "−1": {"guest": 0.79, "atom_that_it_replaces": 1.18, "nearest_neighbours": [{"element": "Se", "count": 6, "mean_charge": -0.64, "in_the_perfect_crystal": -0.59}]}, "−2": {"guest": 0.8, "atom_that_it_replaces": 1.18, "nearest_neighbours": [{"element": "Se", "count": 6, "mean_charge": -0.67, "in_the_perfect_crystal": -0.59}]}, "−3": {"guest": 0.81, "atom_that_it_replaces": 1.18, "nearest_neighbours": [{"element": "Se", "count": 6, "mean_charge": -0.7, "in_the_perfect_crystal": -0.59}]}}}, "second_code": {"method": "Our DFT code repeated the stable states in r²SCAN+rVV10 as single points on VASP's structures and spins, with its own PAW files and its own energies of the elements. It then searched each for a lower electronic state, with the spin free and the atoms held. The structures, the band edges, any change in a larger supercell and any hydrogen-like estimate are taken from the first calculation, so those aren't checked.", "levels_above_valence_band": {"(+1/0)": {"VASP_eV": 0.2, "dft_eV": 0.19, "difference_as_percent_of_the_gap": -0.2}, "(0/−1)": {"VASP_eV": 0.44, "dft_eV": 0.43, "difference_as_percent_of_the_gap": -0.1}, "(−1/−2)": {"VASP_eV": 1.07, "dft_eV": 1.07, "difference_as_percent_of_the_gap": 0.3}}, "formation_energy_from_the_elements_in_mid_gap": {"VASP_eV": 4.25, "dft_eV": 4.2, "difference_as_percent": -1.0}, "search_by_charge": {"+1": "It found no state more than 0.05 eV lower.", "0": "It found no state more than 0.05 eV lower.", "−1": "It found no state more than 0.05 eV lower.", "−2": "It found no state more than 0.05 eV lower.", "−3": "It found no state more than 0.05 eV lower."}}, "g0w0": {"method": "Our DFT code ran G₀W₀ from r²SCAN, without spin–orbit coupling, on the host's own cell, with a k-mesh of 5×5×2, and on the defect's closed shells, with the supercell's 54 sites and one k-point. A closed shell's quasiparticle gives the level with the atoms held, and our own code corrects that for the cell's size, taking its charge as a point. It also adds the change that treating the layers as dielectric slabs makes to r²SCAN+rVV10's level in that cell. VASP's energy of the relaxation that follows is added where an electron leaves, and subtracted where one arrives. A level that takes several electrons at once is the mean of its steps. These levels weren't converged in the cell's size or checked against measurements, and a d or f level can depend strongly on the functional from which G₀W₀ starts.", "host's_gap_eV": 1.48, "levels": {"(0/−1)": {"r²SCAN+rVV10's_level_as_percent_of_HSE06's_gap": 29, "G₀W₀'s_level_above_its_valence_band_eV": 0.4, "as_percent_of_its_gap": 27, "steps": [{"from_charge": 0, "to_charge": -1, "G₀W₀'s_level_with_the_atoms_held_eV": 0.65, "r²SCAN+rVV10's_relaxation_energy_eV": 0.06, "change_in_a_larger_supercell_eV": -0.2}]}}}}, "HSE06": {"method": {"name": "HSE06 supercell at one k-point, with the atoms relaxed from where r²SCAN+rVV10 left them after a search in PBEsol, and corrected for its size, with r²SCAN+rVV10's changes of energy in a larger supercell of 114 atoms at four k-points", "program": "Our DFT code, after the semilocal runs in VASP 6.6.1, with our own scripts for the search, the relaxations and the size correction", "known_error": "As it's run here, against 18 measured levels of s and p elements on a site (13 in Si or Ge), this method was 0.08 eV off on average, or 9% of the gap (36% at worst), and mostly too high, where guessing mid-gap is 32% off. That passed our mark. The tests of the method as it's run here weren't blind: the calculation, and our rules for which values count, were refined after results on those cases had been seen, though nothing was fitted to them."}, "values": {"host_band_gap_eV": 1.51, "stable_charges": [1, 0, -1, -2], "further_charges_may_be_stable": true, "transition_levels": [{"charges": "+1/0", "above_valence_band_eV": 0.12, "below_conduction_band_eV": 1.39}, {"charges": "0/-1", "above_valence_band_eV": 0.36, "below_conduction_band_eV": 1.15}, {"charges": "-1/-2", "above_valence_band_eV": 1.03, "below_conduction_band_eV": 0.48}], "capture_of_a_carrier": {"charge_before": -2, "captures": "hole", "zero_phonon_line_eV": 1.03, "relaxation_energy_eV": 0.04, "mean_phonon_energy_meV": null, "huang_rhys_factor": null, "classical_barrier_to_nonradiative_capture_eV": null, "emission_peak_if_radiative_eV": 0.99, "emission_width_at_300_K_eV": 0.1}}}, "DD-RSH-CAM": {"method": {"name": "DD-RSH-CAM supercell at one k-point, with the atoms relaxed from where r²SCAN+rVV10 left them after a search in PBEsol, and corrected for its size, with r²SCAN+rVV10's changes of energy in a larger supercell of 114 atoms at four k-points", "program": "Our DFT code, after the semilocal runs in VASP 6.6.1, with our own scripts for the search, the relaxations and the size correction", "known_error": "As it's run here, against 16 measured levels of s and p elements on a site (13 in Si or Ge), this method was 0.10 eV off on average, or 10% of the gap (42% at worst), and mostly too high, where guessing mid-gap is 31% off. That passed our mark. It gave no value for 2 more. The tests of the method as it's run here weren't blind: the calculation, and our rules for which values count, were refined after results on those cases had been seen, though nothing was fitted to them."}, "values": {"host_band_gap_eV": 1.51, "stable_charges": [1, 0, -1, -2], "further_charges_may_be_stable": true, "transition_levels": [{"charges": "+1/0", "above_valence_band_eV": 0.16, "below_conduction_band_eV": 1.35}, {"charges": "0/-1", "above_valence_band_eV": 0.39, "below_conduction_band_eV": 1.12}, {"charges": "-1/-2", "above_valence_band_eV": 1.04, "below_conduction_band_eV": 0.47}], "capture_of_a_carrier": {"charge_before": -2, "captures": "hole", "zero_phonon_line_eV": 1.04, "relaxation_energy_eV": 0.04, "mean_phonon_energy_meV": null, "huang_rhys_factor": null, "classical_barrier_to_nonradiative_capture_eV": null, "emission_peak_if_radiative_eV": 1.0, "emission_width_at_300_K_eV": 0.1}}}}, "agreement": "The functionals r²SCAN+rVV10, HSE06 and DD-RSH-CAM agree that this defect can turn positive (a donor level) or negative (an acceptor level), and that it is stable at a charge of +1, 0, −1 and −2. A level counts here however deep it is, and needn't dope the crystal. Further charges may be stable in each. Of the levels that can be compared, (+1/0) differs most: r²SCAN+rVV10, HSE06 and DD-RSH-CAM put it 13%, 8% and 11% of the way up their gaps, and differ by 5% of the gap. These results aren't independent: the hybrids start from r²SCAN+rVV10's structures and spins, or from each other's, and try no other charge, and r²SCAN+rVV10 takes HSE06's band edges.", "formation_energy_from_the_elements_in_mid_gap": {"about": "The guest comes from its element at 0 K, and any atom that it replaces returns to its own, so no compound limits their chemical potentials. The Fermi level is in the middle of HSE06's gap, and each method has its own lowest charge there. The elements have r²SCAN's structures and magnetic orders in each method, but for weak moments and moves worth under 0.05 eV, and any change that r²SCAN found in a larger supercell is added in each. Unless it's noted otherwise, the r²SCAN and rev-vdW-DF2 values are VASP's, shifted by our DFT code's difference from it on single points in r²SCAN. The HSE06 value comes from the same code and supercells as its levels, with no dispersion forces. The rev-vdW-DF2 value comes from single points in VASP on r²SCAN's structures and spins, at each charge within 0.5 eV of the lowest in r²SCAN. HSE06's and rev-vdW-DF2's formation energies haven't been checked against measurements. HSE06's value rests on elemental W, and a hybrid is poorly suited to a metal with partly filled d bands.", "r²SCAN+rVV10": {"program": "VASP, shifted towards our DFT code", "charge": -1, "energy_eV": 4.2}, "HSE06": {"program": "our DFT code", "charge": -1, "energy_eV": 4.58, "by_charge_with_fermi_level_at_valence_band_top_eV": {"+1": 4.85, "0": 4.97, "−1": 5.33, "−2": 6.36}}, "rev-vdW-DF2": {"program": "VASP, shifted towards our DFT code", "charge": -1, "energy_eV": 4.21}, "agreement": {"on_the_sign": "they agree", "spread_eV": 0.38, "spread_as_percent_of_the_mean_size": 9}}, "explaining_quantities": {"about": "These are for the first supercell, and the charges that came out stable, except those whose energy is only an estimate. Each functional relaxes from the last one's structure, and stops once it's predicted to gain under 8 meV more (16 in r²SCAN, after its first step), so distances may be a few hundredths of an Å off its own minimum, or still the last one's. One k-point can split bonds that should be equal, by as much as 6% for a soft centre in a narrow gap, and so a splitting of that size doesn't show a real distortion. A guest's move off its site may be false too. Orbitals are Kohn–Sham ones at the supercell's one k-point, which misses the band edges, and count from that functional's own valence-band top with no correction for the cell's charge, so they aren't transition levels. The nearest atoms needn't all be bonded.", "host_band_edges_on_r²SCAN+rVV10's_structure_with_the_mean_potentials_aligned": {"r²SCAN+rVV10": {"valence_band_top_eV": 0.0, "conduction_band_bottom_eV": 1.12}, "HSE06": {"valence_band_top_eV": -0.2, "conduction_band_bottom_eV": 1.3}}, "host_static_permittivity_in_r²SCAN_principal_values": [6.3, 14.6, 14.6], "r²SCAN+rVV10": {"moments_and_shares": "within VASP's atomic spheres", "nearest_atoms_of_the_replaced_atom_Å": {"Se": [2.52, 2.52, 2.53, 2.53, 2.53, 2.53]}, "by_charge": {"+1": {"nearest_atoms_Å": {"Se": [2.67, 2.68, 2.68, 2.69, 2.69, 2.7], "W": [3.23, 3.24]}, "guest_off_its_site_Å": 0.17, "largest_move_of_a_host_atom_Å": 0.25, "the_cell's_moment_μB": 1, "moment_on_the_guest_μB": 0.02, "highest_filled_orbital": {"eV": -0.28, "percent_on_the_guest": 2}, "lowest_empty_orbital": {"eV": -0.17, "percent_on_the_guest": 4}}, "0": {"nearest_atoms_Å": {"Se": [2.68, 2.68, 2.69, 2.68, 2.72, 2.73], "W": [3.21, 3.21]}, "guest_off_its_site_Å": 0.18, "largest_move_of_a_host_atom_Å": 0.24, "the_cell's_moment_μB": 0, "highest_filled_orbital": {"eV": -0.08, "percent_on_the_guest": 5}, "lowest_empty_orbital": {"eV": 0.32, "percent_on_the_guest": 2}}, "-1": {"no_atom_moved_in_this_functional": true, "nearest_atoms_Å": {"Se": [2.67, 2.67, 2.69, 2.7, 2.71, 2.72], "W": [3.27, 3.28]}, "guest_off_its_site_Å": 0.12, "largest_move_of_a_host_atom_Å": 0.22, "the_cell's_moment_μB": 1, "moment_on_the_guest_μB": 0.01, "highest_filled_orbital": {"eV": 0.4, "percent_on_the_guest": 2}, "lowest_empty_orbital": {"eV": 0.7, "percent_on_the_guest": 2}}, "-2": {"is_settled": false, "no_atom_moved_in_this_functional": true, "nearest_atoms_Å": {"Se": [2.68, 2.68, 2.68, 2.68, 2.7, 2.7], "W": [3.32, 3.33]}, "guest_off_its_site_Å": 0.09, "largest_move_of_a_host_atom_Å": 0.21, "the_cell's_moment_μB": 2, "moment_on_the_guest_μB": 0.02, "highest_filled_orbital": {"eV": 0.76, "percent_on_the_guest": 2}, "lowest_empty_orbital": {"eV": 1.08, "percent_on_the_guest": 2}}, "-3": {"is_settled": false, "no_atom_moved_in_this_functional": true, "nearest_atoms_Å": {"Se": [2.66, 2.67, 2.68, 2.68, 2.71, 2.71], "W": [3.3, 3.31]}, "guest_off_its_site_Å": 0.09, "largest_move_of_a_host_atom_Å": 0.2, "the_cell's_moment_μB": 1, "moment_on_the_guest_μB": 0.01, "highest_filled_orbital": {"eV": 1.06, "percent_on_the_guest": 2}, "lowest_empty_orbital": {"eV": 1.29, "percent_on_the_guest": 1}}}}, "HSE06": {"moments_and_shares": "Hirshfeld's and Voronoi's, in our DFT code", "nearest_atoms_of_the_replaced_atom_Å": {"Se": [2.52, 2.52, 2.52, 2.52, 2.52, 2.52]}, "by_charge": {"+1": {"nearest_atoms_Å": {"Se": [2.67, 2.68, 2.68, 2.68, 2.69, 2.69], "W": [3.25, 3.25]}, "guest_off_its_site_Å": 0.16, "largest_move_of_a_host_atom_Å": 0.25, "the_cell's_moment_μB": 1, "moment_on_the_guest_μB": 0.04, "highest_filled_orbital": {"eV": -0.31, "percent_on_the_guest": 1}, "lowest_empty_orbital": {"eV": 0.04, "percent_on_the_guest": 5}}, "0": {"nearest_atoms_Å": {"Se": [2.68, 2.68, 2.68, 2.68, 2.71, 2.72], "W": [3.23, 3.23]}, "guest_off_its_site_Å": 0.17, "largest_move_of_a_host_atom_Å": 0.25, "the_cell's_moment_μB": 0, "highest_filled_orbital": {"eV": -0.16, "percent_on_the_guest": 5}, "lowest_empty_orbital": {"eV": 0.66, "percent_on_the_guest": 4}}, "-1": {"nearest_atoms_Å": {"Se": [2.67, 2.67, 2.67, 2.68, 2.71, 2.71], "W": [3.28, 3.28]}, "guest_off_its_site_Å": 0.11, "largest_move_of_a_host_atom_Å": 0.22, "the_cell's_moment_μB": 1, "moment_on_the_guest_μB": 0.03, "highest_filled_orbital": {"eV": 0.34, "percent_on_the_guest": 3}, "lowest_empty_orbital": {"eV": 1.14, "percent_on_the_guest": 3}}, "-2": {"no_atom_moved_in_this_functional": true, "nearest_atoms_Å": {"Se": [2.67, 2.67, 2.67, 2.68, 2.69, 2.69], "W": [3.32, 3.33]}, "guest_off_its_site_Å": 0.09, "largest_move_of_a_host_atom_Å": 0.21, "the_cell's_moment_μB": 2, "moment_on_the_guest_μB": 0.05, "highest_filled_orbital": {"eV": 0.79, "percent_on_the_guest": 3}, "lowest_empty_orbital": {"eV": 1.52, "percent_on_the_guest": 3}}, "-3": {"is_settled": false, "nearest_atoms_Å": {"Se": [2.65, 2.66, 2.67, 2.67, 2.7, 2.7], "W": [3.3, 3.31]}, "guest_off_its_site_Å": 0.1, "largest_move_of_a_host_atom_Å": 0.2, "the_cell's_moment_μB": 1, "moment_on_the_guest_μB": 0.03, "highest_filled_orbital": {"eV": 1.17, "percent_on_the_guest": 3}, "lowest_empty_orbital": {"eV": 1.78, "percent_on_the_guest": 2}}}}, "DD-RSH-CAM": {"moments_and_shares": "Hirshfeld's and Voronoi's, in our DFT code", "nearest_atoms_of_the_replaced_atom_Å": {"Se": [2.52, 2.52, 2.52, 2.52, 2.52, 2.52]}, "by_charge": {"+1": {"nearest_atoms_Å": {"Se": [2.68, 2.69, 2.69, 2.69, 2.7, 2.7], "W": [3.24, 3.25]}, "guest_off_its_site_Å": 0.16, "largest_move_of_a_host_atom_Å": 0.26, "the_cell's_moment_μB": 1, "moment_on_the_guest_μB": 0.04, "highest_filled_orbital": {"eV": -0.3, "percent_on_the_guest": 1}, "lowest_empty_orbital": {"eV": 0.12, "percent_on_the_guest": 4}}, "0": {"nearest_atoms_Å": {"Se": [2.68, 2.69, 2.69, 2.69, 2.72, 2.72], "W": [3.23, 3.23]}, "guest_off_its_site_Å": 0.17, "largest_move_of_a_host_atom_Å": 0.26, "the_cell's_moment_μB": 0, "highest_filled_orbital": {"eV": -0.12, "percent_on_the_guest": 4}, "lowest_empty_orbital": {"eV": 0.69, "percent_on_the_guest": 3}}, "-1": {"nearest_atoms_Å": {"Se": [2.67, 2.68, 2.68, 2.69, 2.72, 2.72], "W": [3.28, 3.28]}, "guest_off_its_site_Å": 0.11, "largest_move_of_a_host_atom_Å": 0.22, "the_cell's_moment_μB": 1, "moment_on_the_guest_μB": 0.03, "highest_filled_orbital": {"eV": 0.35, "percent_on_the_guest": 3}, "lowest_empty_orbital": {"eV": 1.13, "percent_on_the_guest": 2}}, "-2": {"no_atom_moved_in_this_functional": true, "nearest_atoms_Å": {"Se": [2.67, 2.67, 2.67, 2.68, 2.69, 2.69], "W": [3.32, 3.33]}, "guest_off_its_site_Å": 0.09, "largest_move_of_a_host_atom_Å": 0.21, "the_cell's_moment_μB": 2, "moment_on_the_guest_μB": 0.05, "highest_filled_orbital": {"eV": 0.77, "percent_on_the_guest": 3}, "lowest_empty_orbital": {"eV": 1.5, "percent_on_the_guest": 3}}, "-3": {"is_settled": false, "nearest_atoms_Å": {"Se": [2.66, 2.67, 2.68, 2.68, 2.71, 2.71], "W": [3.3, 3.31]}, "guest_off_its_site_Å": 0.09, "largest_move_of_a_host_atom_Å": 0.2, "the_cell's_moment_μB": 1, "moment_on_the_guest_μB": 0.02, "highest_filled_orbital": {"eV": 1.11, "percent_on_the_guest": 3}, "lowest_empty_orbital": {"eV": 1.75, "percent_on_the_guest": 2}}}}}, "structure": {"host": {"relaxed_in": "r²SCAN+rVV10", "relaxed_by": "our DFT code", "cell": {"a": 3.3, "c": 13.151}, "sites": [["W", "2c", "1/3", "2/3", 0.25], ["Se", "4f", "1/3", "2/3", 0.6234]], "starting_structure": "a measured one from the Crystallography Open Database"}, "defect_in_r²SCAN+rVV10": {"supercell_vectors_Å": [[9.9, 0.0, 0.0], [4.95, 8.574, 0.0], [0.0, 0.0, 13.151]], "the_16_nearest_atoms_from_the_guest_by_charge_Å": {"+1": [["Se", 1.67, -1.21, 1.71], ["Se", -0.18, 2.05, 1.72], ["Se", -0.2, 2.04, -1.73], ["Se", -1.82, -1.08, -1.65], ["Se", 1.68, -1.2, -1.73], ["Se", -1.85, -1.07, 1.65], ["W", 1.46, 2.88, -0.01], ["W", 3.23, -0.19, -0.02], ["W", -1.86, 2.93, -0.01], ["W", 1.61, -3.1, -0.01], ["W", -3.51, -0.1, 0.01], ["W", -1.83, -3.02, -0.02], ["Se", 3.1, 1.78, 1.61], ["Se", 3.1, 1.78, -1.63], ["Se", -3.43, 1.8, -1.66], ["Se", -3.43, 1.82, 1.65]], "0": [["Se", -0.2, 2.04, -1.73], ["Se", 1.66, -1.2, 1.73], ["Se", -0.2, 2.04, 1.73], ["Se", 1.66, -1.2, -1.73], ["Se", -1.85, -1.08, 1.68], ["Se", -1.85, -1.08, -1.68], ["W", 1.44, 2.87, 0.0], ["W", 3.21, -0.2, 0.0], ["W", -1.88, 2.93, 0.0], ["W", 1.6, -3.1, 0.0], ["W", -3.5, -0.11, 0.0], ["W", -1.83, -3.0, 0.0], ["Se", 3.09, 1.78, -1.62], ["Se", 3.09, 1.78, 1.62], ["Se", -3.45, 1.81, -1.65], ["Se", -3.45, 1.81, 1.65]], "-1": [["Se", -0.13, 2.05, 1.71], ["Se", 1.71, -1.15, 1.7], ["Se", -0.13, 2.05, -1.74], ["Se", 1.71, -1.15, -1.74], ["Se", -1.84, -1.07, -1.69], ["Se", -1.85, -1.08, 1.68], ["W", 3.27, -0.11, -0.02], ["W", 1.54, 2.89, -0.02], ["W", -1.79, 2.94, -0.02], ["W", 1.66, -3.03, -0.02], ["W", -3.47, -0.08, -0.01], ["W", -1.81, -2.98, -0.01], ["Se", 3.18, 1.83, 1.61], ["Se", 3.18, 1.83, -1.65], ["Se", -3.38, 1.84, 1.63], ["Se", -0.09, -3.85, 1.63]], "-2, not settled": [["Se", -0.08, 2.05, 1.73], ["Se", -0.08, 2.05, -1.73], ["Se", 1.73, -1.11, 1.72], ["Se", 1.73, -1.11, -1.72], ["Se", -1.81, -1.07, 1.69], ["Se", -1.81, -1.06, -1.69], ["W", 1.56, 2.93, 0.0], ["W", 3.33, -0.13, 0.0], ["W", -1.74, 2.92, 0.0], ["W", 1.66, -3.0, 0.0], ["W", -3.47, -0.08, 0.0], ["W", -1.78, -2.99, 0.0], ["Se", 3.19, 1.83, 1.62], ["Se", 3.19, 1.83, -1.62], ["Se", -3.35, 1.85, 1.64], ["Se", -3.35, 1.85, -1.64]], "-3, not settled": [["Se", -0.1, 2.03, 1.71], ["Se", -0.1, 2.03, -1.74], ["Se", 1.72, -1.12, 1.72], ["Se", 1.72, -1.11, -1.73], ["Se", -1.83, -1.06, -1.69], ["Se", -1.83, -1.07, 1.68], ["W", 3.3, -0.08, -0.01], ["W", 1.57, 2.92, -0.01], ["W", -1.75, 2.93, -0.01], ["W", 1.69, -2.99, -0.01], ["W", -3.47, -0.06, -0.01], ["W", -1.82, -2.99, 0.0], ["Se", 3.2, 1.85, 1.62], ["Se", 3.2, 1.85, -1.64], ["Se", -0.07, -3.84, 1.63], ["Se", -0.07, -3.83, -1.64]]}}}, "notes": {"on all the methods": ["Charges from +2 to −4 were calculated, in a supercell of 54 atoms whose images lie 9.9 Å apart. There, at one mean-value k-point, away from Γ, VASP relaxed 53 defect structures with PBEsol, and then, with r²SCAN+rVV10, the best at each charge that the defect held. A relaxation stops, often at its first step in the second functional, once it is predicted to gain under 4 meV more in the first or 8 meV in the second (16 after its first step), and that gain is counted. One that runs out of steps may have up to 50 meV left. The size correction (after Kumagai and Oba) uses a static permittivity of 6.4 to 14.6 by axis. That correction takes the crystal as uniform, and served for the search's comparisons of sites, structures and spins in PBEsol and r²SCAN+rVV10, and for relaxation energies. For the formation energies and levels it was then replaced, in each functional and supercell, by a like correction for a Gaussian charge in a stack of dielectric slabs, one for each layer, with 0.7 Å of vacuum between them and the same overall permittivities. That includes a dipole across the nearest gap between layers, whose size was matched to the far atoms' potentials. None of the tests against measurements used the slabs. Of the structures in PBEsol, 24 began from random distortions, at charges of +1, 0, −1, −2, −3 and −4. Where PBEsol left other forms near the best there, the lowest few were relaxed in r²SCAN+rVV10 too. That stage found no clearly lower state that is counted.", "This Cd has no valence electron left to give once the defect's charge is −2, so at 0 the further holes are on the host's atoms.", "Only the nearest neighbours are listed, so longer bonds may be left out.", "Every value leaves out spin–orbit coupling, which in r²SCAN+rVV10 narrows the host's gap by 0.08 eV (7%).", "The host was relaxed with its symmetry kept. On a coarser k-mesh that both codes took, VASP's gap with the supercell's PAW files differs from our DFT code's in HSE06 by +0.019 eV (+1.3%), and in DD-RSH-CAM by +0.040 eV (+2.7%).", "DD-RSH-CAM's share of exact exchange comes from the electronic permittivity in r²SCAN, and wasn't made self-consistent. Fitted to the screening in the random-phase approximation on r²SCAN's bands, its inverse range is 1.36 Å⁻¹.", "The search can still miss a lower structure. In 91 settled defects of a random sample, twelve further random starting structures at each charge that they held lowered the least energy at some Fermi level by over 0.1 eV in 11, in r²SCAN's first supercell. The median of those falls was 0.4 eV (17% of the gap), and the largest 1.9 eV. Counting unstable charges too, 27 of 424 states fell by over 0.1 eV. This record's values include no such further random structures.", "To scale any error here, 0.1 eV is 6.7% of this crystal's gap in HSE06. The tests and other runs of ours that the methods' notes cite mostly used earlier builds of the programs."], "on r²SCAN+rVV10": ["Aligned by the mean electrostatic potential, HSE06's valence-band top lies 0.20 eV below r²SCAN+rVV10's, and its conduction-band bottom 0.18 eV above r²SCAN+rVV10's, whose gap is 1.12 eV with the supercell's settings. Unless it is said below, a deep level stays put while those edges move, so its depth changes by that edge's shift.", "With r²SCAN+rVV10, VASP also relaxed the states that are stable or nearly so in a larger supercell, of 114 atoms whose images lie 14.4 Å apart, and corrected them likewise. That changed their energies by −0.09 eV at +1, +0.04 eV at 0, −0.15 eV at −1, −0.16 eV at −2, −0.29 eV at −3 and −0.44 eV at −4. In that cell they and the perfect crystal were last relaxed with four k-points in place of one, which by itself changed their energies by up to 0.05 eV. The results include those changes, while the structures and the relaxation that follows a capture are the first cell's. Any other charge takes the change of the nearest one that was repeated. Counting from the valence-band top, the first cell alone gave (+1/0) at 0.07 eV; (0/−1) at 0.63 eV; (−1/−2) at 1.08 eV. Not all of that is settled. A still larger cell might move (+1/0), (0/−1), (−2/−3) and the formation energy by up to as much again, either way.", "Where one more hole or electron leaves the structure and the other spins much as they were, the number of such carriers that are taken to move with their band edge grows by at most one, and beyond the stable charges it doesn't fall. ", "At a charge of −2, with two unpaired electrons and 68% of the atoms' spin on four W, it has 6 Se at 2.69 Å, where W had 6 Se at 2.53 Å. At a charge of −1, with one unpaired electron and 70% of the atoms' spin on three W, it has 6 Se at 2.67 to 2.72 Å, where W had 6 Se at 2.53 Å. At a charge of −3, with one unpaired electron and 48% of the atoms' spin on two W, it has 6 Se at 2.66 to 2.71 Å, where W had 6 Se at 2.53 Å. At a charge of 0, it has 6 Se at 2.68 to 2.73 Å and 2 W at 3.21 Å, where W had 6 Se at 2.53 Å and 2 W at 3.30 Å. At a charge of +1, with one unpaired electron and 45% of the atoms' spin on three Se, it has 6 Se at 2.67 to 2.70 Å and 2 W at 3.23 Å, where W had 6 Se at 2.53 Å and 2 W at 3.30 Å.", "At a charge of −2 the defect can capture a hole from the valence-band top, which frees 1.07 eV. The atoms then move, by 1.5 amu^½ Å in mass-weighted distance, and give 0.05 eV to phonons, so the emission peaks at 1.02 eV. They relax too little within the cell for the phonons' energy to be told from noise, but by a classical estimate the band is 0.12 eV wide at half its height at 300 K. As it came, that energy is 16 meV, for a Huang–Rhys factor of 2.9, which is only for information. The two states' parabolas cross 5.5 eV up, which is the classical barrier to capture without light. Any error in HSE06's gap passes into these energies. With so little relaxation the barrier can't be told from noise either. In our tests of an earlier version of this method in GaN, emission peaks were 0.15 to 0.9 eV too low, or 4 to 26% of its gap. This capture's relaxation rests on one k-point in the first supercell, and has no usable check on more. ", "Each layer's mean position in its plane was held, since in a supercell one defect can make whole layers slide, as it couldn't in a large crystal. The spin isn't settled, since in the first supercell, with no unpaired electrons the charge of −2 lies only about 0.04 eV higher than with two.", "These further numbers aren't settled. At a charge of −3 the search for a trapped hole found one that is bound by 1.49 eV, but only 20% of it lies on its leading atom.", "At a charge of −3 the last electron lies on the host, is repelled by the defect, and is bound by less than the conduction-band bottom moves from r²SCAN to HSE06, so that charge isn't counted. Whether a charge more negative than −2 is stable isn't known, since that turns on an energy that this method can't give.", "These numbers aren't settled, and are only for information. With the Fermi level at the valence-band top, the formation energy came out at 7.07 eV at a charge of −3 and 8.87 eV at −4. Counted from the valence-band top, the runs put the level (−2/−3) at 1.44 eV.", "At a charge of +2, where it isn't stable, the last carriers may be the band's own, which only so small a cell holds near the defect. The level (+1/0) lies inside r²SCAN's own valence band, and would leave the gap if it moved with that edge to HSE06's. The charge 0 is stable by only 0.12 eV, which is within this method's error, so it may not be stable at all.", "The chemical potentials rest on energies at 0 K in r²SCAN+rVV10, by our DFT code, of the elements, the host and any competing phases, each relaxed within its symmetry and searched for lower magnetic states in small cells. Those phases were picked from lists of known and predicted crystals by earlier calculations and learned potentials' estimates, so one may have been missed. Unmeasured cells that seem to be only the host with a little of the guest weren't counted."], "on HSE06": ["Our DFT code then relaxed the perfect cell and ten of the defect's structures in HSE06, on the same lattice but without dispersion forces. The perfect cell's atoms moved by up to 0.01 Å, which gained 0.03 eV, and the defect's structures were given the same moves beforehand. The valence-band top and the gap of 1.51 eV are HSE06's by our DFT code for the crystal's own cell, whose atoms were relaxed likewise, but on a k-mesh and with its symmetry kept. That widened the gap by 0.01 eV.", "A charge of −3 isn't counted, since in r²SCAN the last carrier at −3 lies on the host, and is repelled by the defect.", "At each structure's end our DFT code searched for a lower electronic state, with the net spin free. The atoms were held in that search, so it can miss a state that is lower only once they have moved. At a charge of +2 it found a state 0.04 eV lower, with a net moment of 0.0 μB, which isn't counted, since a carrier is in a band or a wide orbital there, which gains too much by exchange with itself in so small a cell.", "With r²SCAN+rVV10, VASP also relaxed the states that are stable or nearly so in a larger supercell, of 114 atoms whose images lie 14.4 Å apart, and corrected them likewise. That changed their energies by −0.09 eV at +1, +0.04 eV at 0, −0.15 eV at −1, −0.16 eV at −2, −0.29 eV at −3 and −0.44 eV at −4. In that cell they and the perfect crystal were last relaxed with four k-points in place of one, which by itself changed their energies by up to 0.05 eV. HSE06 wasn't run in that cell, and its energies at those charges are given the same changes. A still larger cell might move a level by up to as much again, either way. Any other charge takes the change of the nearest one that was repeated.", "As the Fermi level rises through the gap, the defect's charge seems to go from +1 to 0, then −1, then −2, then −3. (+1/0) lies 0.12 eV above the valence-band top and 1.39 eV below the conduction-band bottom. (0/−1) lies 0.36 eV above the valence-band top and 1.15 eV below the conduction-band bottom. (−1/−2) lies 1.03 eV above the valence-band top and 0.48 eV below the conduction-band bottom. (−2/−3) isn't settled, and came out 1.41 eV above the valence-band top and 0.10 eV below the conduction-band bottom.", "Counting from the valence-band top, the study from r²SCAN+rVV10's energies, in HSE06's gap of 1.50 eV on r²SCAN's structure, has (+1/0) at 0.20 eV; (0/−1) at 0.44 eV; (−1/−2) at 1.07 eV; (−2/−3) at 1.44 eV. Not all of that study's levels are settled.", "At a charge of −2, with two unpaired electrons and 58% of the atoms' spin on four W, it has 6 Se at 2.68 Å, where W had 6 Se at 2.52 Å. At a charge of −1, with one unpaired electron and 81% of the atoms' spin on six W, it has 6 Se at 2.67 to 2.71 Å, where W had 6 Se at 2.52 Å. At a charge of −3, with one unpaired electron and 47% of the atoms' spin on two W, it has 6 Se at 2.65 to 2.70 Å, where W had 6 Se at 2.52 Å. At a charge of 0, it has 6 Se at 2.68 to 2.72 Å and 2 W at 3.23 Å, where W had 6 Se at 2.52 Å and 2 W at 3.30 Å. At a charge of +1, with one unpaired electron and 51% of the atoms' spin on three Se, it has 6 Se at 2.68 Å and 2 W at 3.25 Å, where W had 6 Se at 2.52 Å and 2 W at 3.30 Å.", "The defect's own relaxation in HSE06 gained 0.02 eV at +2, 0.01 eV at +1, 0.01 eV at 0, 0.01 eV at −1, 0.00 eV at −2, 0.01 eV at −3 and 0.01 eV at −4.", "At a charge of −2 the defect can capture a hole from the valence-band top, which frees 1.03 eV. The atoms then move, by 1.4 amu^½ Å in mass-weighted distance, and give 0.04 eV to phonons, so the emission peaks at 0.99 eV. They relax too little within the cell for the phonons' energy to be told from noise, but by a classical estimate the band is 0.10 eV wide at half its height at 300 K. As it came, that energy is 20 meV, for a Huang–Rhys factor of 1.8, which is only for information. The two states' parabolas cross 6.5 eV up, which is the classical barrier to capture without light. Any error in HSE06's gap passes into these energies. With so little relaxation the barrier can't be told from noise either. This hybrid's light, as it's calculated here, wasn't checked against measurement. This capture's relaxation rests on one k-point in the first supercell, and has no usable check on more. ", "Each layer's mean position in its plane was held, since in a supercell one defect can make whole layers slide, as it couldn't in a large crystal. That near the conduction-band bottom, and at so high a charge, (−2/−3) may not lie in the gap at all, given the error of the correction for the cell's size."], "on DD-RSH-CAM": ["Our DFT code then relaxed the perfect cell and ten of the defect's structures in DD-RSH-CAM, on the same lattice but without dispersion forces. The perfect cell's atoms moved by up to 0.01 Å, which gained 0.02 eV, and the defect's structures were given the same moves beforehand. The valence-band top and the gap of 1.51 eV are DD-RSH-CAM's by our DFT code for the crystal's own cell, whose atoms were relaxed likewise, but on a k-mesh and with its symmetry kept. That widened the gap by 0.01 eV. DD-RSH-CAM's share of exact exchange falls from 100% at short range to 8% at long range, which is the inverse of the crystal's electronic permittivity, and is half way between at 0.4 Å. Where a band edge is made of d levels whose shell isn't full, DD-RSH-CAM's gap can be far too wide: by 1 to 3 eV in the monoxides from MnO to NiO (Liu et al., 2020, J. Phys.: Condens. Matter 32, 015502). In our tests it is 0.7 eV too wide in TiO₂, whose shell is empty, and in LiCoO₂, whose cobalt has no moment, it is 6.5 eV where HSE06 gives 4.2.", "A charge of −3 isn't counted, since in r²SCAN the last carrier at −3 lies on the host, and is repelled by the defect.", "At each structure's end our DFT code searched for a lower electronic state, with the net spin free. The atoms were held in that search, so it can miss a state that is lower only once they have moved. For the states that count it found none more than 0.03 eV lower.", "With r²SCAN+rVV10, VASP also relaxed the states that are stable or nearly so in a larger supercell, of 114 atoms whose images lie 14.4 Å apart, and corrected them likewise. That changed their energies by −0.09 eV at +1, +0.04 eV at 0, −0.15 eV at −1, −0.16 eV at −2, −0.29 eV at −3 and −0.44 eV at −4. In that cell they and the perfect crystal were last relaxed with four k-points in place of one, which by itself changed their energies by up to 0.05 eV. DD-RSH-CAM wasn't run in that cell, and its energies at those charges are given the same changes. A still larger cell might move a level by up to as much again, either way. Any other charge takes the change of the nearest one that was repeated.", "As the Fermi level rises through the gap, the defect's charge seems to go from +1 to 0, then −1, then −2, then −3. (+1/0) lies 0.16 eV above the valence-band top and 1.35 eV below the conduction-band bottom. (0/−1) lies 0.39 eV above the valence-band top and 1.12 eV below the conduction-band bottom. (−1/−2) lies 1.04 eV above the valence-band top and 0.47 eV below the conduction-band bottom. (−2/−3) isn't settled, and came out 1.42 eV above the valence-band top and 0.09 eV below the conduction-band bottom.", "Counting from the valence-band top, the study from r²SCAN+rVV10's energies, in HSE06's gap of 1.5 eV, has (+1/0) at 0.20 eV; (0/−1) at 0.44 eV; (−1/−2) at 1.07 eV; (−2/−3) at 1.44 eV. That puts (+1/0) 1.31 eV, (0/−1) 1.07 eV, (−1/−2) 0.44 eV and (−2/−3) 0.07 eV below HSE06's conduction-band bottom. Not all of that study's levels are settled.", "At a charge of −2, with two unpaired electrons and 59% of the atoms' spin on four W, it has 6 Se at 2.68 Å, where W had 6 Se at 2.52 Å. At a charge of −1, with one unpaired electron and 81% of the atoms' spin on six W, it has 6 Se at 2.67 to 2.72 Å, where W had 6 Se at 2.52 Å. At a charge of −3, with one unpaired electron and 46% of the atoms' spin on two W, it has 6 Se at 2.66 to 2.71 Å, where W had 6 Se at 2.52 Å. At a charge of 0, it has 6 Se at 2.68 to 2.72 Å and 2 W at 3.23 Å, where W had 6 Se at 2.52 Å and 2 W at 3.30 Å. At a charge of +1, with one unpaired electron and 52% of the atoms' spin on three Se, it has 6 Se at 2.69 Å and 2 W at 3.25 Å, where W had 6 Se at 2.52 Å and 2 W at 3.30 Å.", "The defect's own relaxation in DD-RSH-CAM gained 0.01 eV at +2, 0.01 eV at +1, 0.01 eV at 0, 0.01 eV at −1, 0.00 eV at −2, 0.01 eV at −3 and 0.01 eV at −4.", "At a charge of −2 the defect can capture a hole from the valence-band top, which frees 1.04 eV. The atoms then move, by 1.4 amu^½ Å in mass-weighted distance, and give 0.04 eV to phonons, so the emission peaks at 1.00 eV. They relax too little within the cell for the phonons' energy to be told from noise, but by a classical estimate the band is 0.10 eV wide at half its height at 300 K. As it came, that energy is 19 meV, for a Huang–Rhys factor of 2.0, which is only for information. The two states' parabolas cross 6.6 eV up, which is the classical barrier to capture without light. Any error in DD-RSH-CAM's gap passes into these energies. With so little relaxation the barrier can't be told from noise either. This hybrid's light, as it's calculated here, wasn't checked against measurement. This capture's relaxation rests on one k-point in the first supercell, and has no usable check on more. ", "Each layer's mean position in its plane was held, since in a supercell one defect can make whole layers slide, as it couldn't in a large crystal. That near the conduction-band bottom, and at so high a charge, (−2/−3) may not lie in the gap at all, given the error of the correction for the cell's size.", "The charge 0 is stable by only 0.12 eV, which is within this method's error, so it may not be stable at all."]}, "run_times": ["HSE06 single point, with a search for lower states, in our DFT code (54 atoms): 301 s on 8 vCPUs (AMD EPYC).", "HSE06 relaxation, with a search for lower states, in our DFT code, 11 runs (54 atoms): 198 to 3,174 s each on 8 vCPUs (AMD EPYC, Intel Xeon).", "HSE06 band edges of the host in our DFT code (6 atoms): 7 s on 16 vCPUs (AMD EPYC).", "HSE06 relaxation of the host's own cell in our DFT code (6 atoms): 26 s on 8 vCPUs (Intel Xeon).", "HSE06 band edges of the host in our DFT code (6 atoms): 41 s on 8 vCPUs (Intel Xeon).", "DD-RSH-CAM single point, with a search for lower states, in our DFT code (54 atoms): 548 s on 8 vCPUs (AMD EPYC).", "DD-RSH-CAM relaxation, with a search for lower states, in our DFT code, 11 runs (54 atoms): 205 to 3,589 s each on 8 vCPUs (AMD EPYC, Intel Xeon).", "DD-RSH-CAM band edges of the host in our DFT code (6 atoms): 7 s on 16 vCPUs (AMD EPYC).", "DD-RSH-CAM relaxation of the host's own cell in our DFT code (6 atoms): 17 s on 8 vCPUs (Intel Xeon).", "DD-RSH-CAM band edges of the host in our DFT code (6 atoms): 17 s on 8 vCPUs (AMD EPYC).", "HSE06 single point, with a search for lower states, in our DFT code (54 atoms): 20 s on one H100.", "DD-RSH-CAM single point, with a search for lower states, in our DFT code (54 atoms): 30 s on one H100.", "HSE06 single point of a reference in our DFT code, 2 runs (1 to 2 atoms): 14 to 24 s each on 8 vCPUs (AMD EPYC).", "r²SCAN+rVV10 single point, with a search for lower states, in our DFT code, 6 runs (54 atoms): 125 to 556 s each on 8 vCPUs (AMD EPYC, Intel Xeon).", "r²SCAN+rVV10 single point of a reference in our DFT code, 2 runs (1 to 2 atoms): 3 to 4 s each on 8 vCPUs (AMD EPYC).", "G₀W₀ of the host in our DFT code (6 atoms): 12 s on 16 vCPUs (AMD EPYC).", "G₀W₀ of a doped supercell in our DFT code (54 atoms): 80 s on 16 vCPUs (AMD EPYC)."]}